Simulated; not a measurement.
{"formula": "CsKNaBi", "space_group": "P-3m1", "property": "effective masses", "method": {"name": "r²SCAN+rVV10 without spin–orbit coupling or phonons, as the bare bands' conductivity masses, averaged over each edge's carriers at 300 K", "program": "The DFT code and BoltzTraP2 26.3.1", "known_error": "In our tests on two lead chalcogenides, of whose gaps spin–orbit coupling takes much, masses without it were about four times the measured ones or more."}, "notes": ["A carrier's mass is the harmonic mean over directions.", "The distance to the next band is the least at one k-point, among the states within 0.1 eV of the edge.", "Spin–orbit coupling splits a degenerate valence top, and can make the holes' density-of-states mass lighter.", "The remaining notes are on the crystal's structure and ground state.", "Without spin–orbit coupling, the gap in r²SCAN+rVV10 of a compound of Pb, Bi or Po can be far wider than the real one, as it is in PbTe and Bi₂Te₃.", "With spin–orbit coupling a gap in r²SCAN+rVV10 is usually too narrow, so it needn't be nearer the real one than the gap without."], "caution": "Some of these results are doubtful; see the notes after them.", "values": {"electron_mass_mₑ": 0.14, "electron_masses_by_direction_mₑ": {"in the ab plane": 0.12, "along c": 0.19}, "electron_density_of_states_mass_mₑ": 0.13, "effective_density_of_conduction_states_at_300_K_per_cm3": 1.2e+18, "conduction_bottom_at": "Γ", "distance_to_the_next_conduction_band_eV": 1.66, "hole_mass_mₑ": 2.3, "hole_masses_by_direction_mₑ": {"in the ab plane": 1.8, "along c": 4.9}, "hole_density_of_states_mass_mₑ": 3.6, "effective_density_of_valence_states_at_300_K_per_cm3": 1.7e+20, "valence_top_at": "Γ", "distance_to_the_next_valence_band_eV": 0.0}, "structure": {"cell": {"a": 5.764, "c": 11.834}, "sites": [["Cs", "2d", "1/3", "2/3", 0.0909], ["K", "2d", "1/3", "2/3", 0.4189], ["Na", "2c", 0, 0, 0.2794], ["Bi", "2d", "1/3", "2/3", 0.7315]], "relaxed_in": "r²SCAN+rVV10", "starting_structure": "a calculated one from the Open Quantum Materials Database"}, "ground_state": {"method": "r²SCAN+rVV10", "program": "dft", "energy_above_hull_meV_per_atom": 9, "magnetic_order": "none"}, "notes_on_the_results": {"notes": ["Spin–orbit coupling, which is left out, takes much of HSE06's gap, so the real masses may be far from these, and even several times lighter.", "Two bands meet at the valence top, to within 5 meV.", "With spin–orbit coupling HSE06 leaves little or no gap, so the real crystal may be a semimetal without these band edges."]}, "run_times": {"this_property": ["r²SCAN+rVV10 single point with band energies, 2 runs (8 atoms, 72 k-points): 17 s (bands at 28 k-points) and 22 s (bands at 36 k-points) on 4 vCPUs (Intel Xeon).", "r²SCAN+rVV10 single point with band energies, 4 runs (8 atoms, 72 k-points): from 6 s (bands at 134 k-points) to 20 s (bands at 320 k-points) on 16 vCPUs, summing to 55 s.", "BoltzTraP2, band interpolation and Boltzmann transport (8 atoms, 6 bands, 238 irreducible k-points): 20 s on 4 vCPUs (AMD EPYC).", "Together these used 19 vCPU-minutes."]}}